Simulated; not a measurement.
{"formula": "Zr4GeN2", "space_group": "Cmcm", "property": "optical response and colour of a metal", "method": {"name": "r²SCAN", "program": "dft", "known_error": "In our tests on 21 metals, its reflectance near 633 nm missed the measured one by 4 percentage points in the median, but by 19 to 28 in copper, TiN and AuAl₂, and in an earlier test by 38 in VN."}, "notes": ["The spectrum is that of independent particles, without local fields or spin–orbit coupling. The free electrons' damping isn't calculated, but taken as 0.1 eV. The transitions between bands are smeared by 0.1 eV, and their lifetimes, which would smooth peaks and dips, are left out.", "A reflectance is a flat surface's at normal incidence, and the colour is that of its mirror reflection in daylight. They and ε are means over polarisations. The film is free-standing and has that mean ε, and the sunlight is AM1.5G. The sphere is far smaller than the wavelength, and a value for a range is a mean over photon energy.", "The lowest plasmon is taken as the first energy at which ε₁ rises through zero with an ε₂ under 2, or under 5 if that zero is sharp. The strongest peak of energy loss can lie far higher. Over 8 eV ε₁ often grazes zero, so the plasmon can be many eV wide, and another zero could have counted. Its energy hasn't been tested against measurement."], "values": {"unscreened_plasma_energy_of_free_electrons_eV": 3.03, "least_unscreened_plasma_energy_over_polarisations_eV": 2.36, "polarisation_of_plasmon_and_onset": "along a", "lowest_plasmon_eV": 17.62, "interband_onset_eV": null, "reflectance_percent": {"450 nm": 42, "550 nm": 51, "633 nm": 54, "650 nm": 54}, "permittivity_at_633_nm": {"ε1": -0.94, "ε2": 19}, "interband_ε2": {"0.5 eV": 42, "0.75 eV": 47, "1 eV": 44, "1.25 eV": 33, "1.5 eV": 24, "2 eV": 18, "3 eV": 11, "5 eV": 7.9}, "plasmonic_quality_−ε1/ε2_at_633_nm": 0.05, "colour_CIELAB": {"L*": 76, "a*": 0, "b*": 9, "C*": 9}, "sunlight_absorbed_by_an_opaque_piece_percent": 44, "daylight_through_a_10_nm_film_percent": 29, "width_of_hyperbolic_range_eV": 0.0, "absorption_of_a_small_sphere_in_water_um2_per_um3": {"400 to 700 nm": 18, "700 to 1350 nm": 5.1}, "mean_interband_ε2_from_800_to_2500_nm": 38}, "structure": {"cell": {"a": 3.462, "b": 10.982, "c": 11.467}, "sites": [["Zr", "4a", 0, 0, 0], ["Zr", "4c", 0, 0.4246, 0.25], ["Zr", "8f", 0, 0.2638, 0.606], ["Ge", "4c", 0, 0.1101, 0.25], ["N", "8f", 0, 0.3671, 0.0628]], "relaxed_in": "r²SCAN", "starting_structure": "a calculated one from the Alexandria database"}, "ground_state": {"method": "r²SCAN", "program": "dft", "energy_above_hull_meV_per_atom": 71, "magnetic_order": "none"}, "notes_on_the_results": {"notes": ["The free electrons' plasma energy is 3.03 eV (3.8 along a, 2.4 along b and 2.8 along c). The plasmon is given for light polarised along a, where the crystal conducts best. That polarisation's ε₁ first rises through zero at 0.61 eV, but with an ε₂ of 36 that is too damped to count as a plasmon. The lowest zero that is sharp, or has little loss, is the plasmon at 17.62 eV.", "For light polarised along a, the ε₂ of the transitions between bands is already over 1 at 0.3 eV, the lowest energy that is looked at, so no onset is given. A clear window, in which it stays under 1 just above the plasmon, is looked for only where the plasmon lies under 5 eV.", "At 633 nm, by axis, ε is −2.8 + 17i along a, −0.71 + 19i along b and 0.65 + 20i along c.", "The absorption of a small sphere of it in water has no strong, clear peak between 0.5 and 5 eV, but rises to 54 μm² per μm³ by 5 eV. The sphere's plasmon needs ε₁ near −3.5 and a small ε₂.", "From 6.21 eV to 7.89 eV, ε₁ is negative for one polarisation and positive for another, and that is the widest of several such stretches. But to count as hyperbolic it has to be larger in size than ε₂ in both, and no such range is 0.05 eV wide. Within that stretch it comes nearest at 6.96 eV, where ε is 1.3 + 6.8i along a, 0.16 + 6.7i along b and −1.7 + 8.2i along c."]}, "run_times": {"this_property": ["r²SCAN single point with independent-particle optics (14 atoms, 324 k-points, 106 empty bands): 41 min on 4 vCPUs (AMD EPYC)."]}}